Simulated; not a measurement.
{"title": "PF₃ breaking its P–F bond, on bare rutile TiO₂(110)", "sort": "an etchant's dissociation", "process": "chemical etching, by neutral molecules or atoms in a vacuum, with no ions, light or solvent", "equation": "the surface + PF₃(g) → F (on 1 Ti) + PF₂ (on 1 O and 1 Ti)", "notation": "A star marks an atom that is bound to the rest of the solid, a dot a dangling bond, and (g) one molecule or atom in the gas.", "surface": "bare rutile TiO₂(110).", "molecules": ["PF₃, phosphorus trifluoride"], "series": [{"series": "A molecule breaks one of its bonds on a bare surface (the surface: bare rutile TiO₂(110))", "what_changes": "the etchant", "here": "PF₃"}, {"series": "A molecule breaks one of its bonds on a bare surface (the etchant: PF₃)", "what_changes": "the surface and its site", "here": "bare rutile TiO₂(110)"}], "method": {"slab": "The slab was cut from the bulk crystal, with 3 trilayers, of which the lowest is held. Its back has split water, which stands in for the crystal below. For this record DFT relaxed all but the 54 held atoms of the slab's 126 (Ti₃₆H₁₂O₇₈), in a periodic cell of 10.97 by 10.97 Å at 72° (1.15 nm²) that is 25 Å high.", "dft": "Plane-wave PAW DFT, with a cutoff of 570 eV (around which the plane waves fade out), a 2×2 mesh of k-points shifted from Γ by 0.5 and 0.5 of a step, Gaussian smearing of 0.01 eV and a dipole correction. Each gas is one molecule in a box, at the same cutoff. Structures were converged on r²SCAN+rVV10's own forces, to 0.03 eV/Å unless a doubt says otherwise, by our optimiser, in which a learned potential only chooses the next point. Each energy is then a single point with a search for lower electronic states, magnetic ones included. The values in HSE06-D3(BJ), rev-vdW-DF2, RPBE and ωB97M-V are such single points on r²SCAN+rVV10's structures, and not those methods' own minima or saddles. RPBE has no dispersion term, so can put a state that dispersion binds, as it does a large adsorbed molecule, far too high. The values on a finer k-mesh are single points on the same structures.", "search": "Paths were searched with the potential PET-MAD (PET-MAD-S 1.6, learned from r²SCAN without spin), with D3(BJ) added. From 1 choice of reacting atoms it relaxed 121 poses with the bonds half made, tried to climb from 17 of them to saddles, and drove the bonds from 10 other starts, and found 11 paths, repeats included. 4 of the lowest paths were then tried in DFT. The record gives one that runs downhill from the gas if there is one, and otherwise the lowest, preferring those without side reactions. Each saddle has a negative curvature in DFT, and was followed down on both sides. A lower path, or another reaction altogether, may exist. Any barrier between the gas and the path's start wasn't searched for in DFT. Beside those counts, a second search from 28 new starts, with another learned potential, offered DFT two further paths. The path that is given came from it. The lowest product was sought from poses of the whole gas, and then by 429 relaxations in another learned potential, with the fragments set down at random sites or as in like cases' products. DFT relaxed 5 of the forms that those searches gave. The times that are listed leave out those searches' runs on the potentials.", "zero_point_terms": "They are harmonic, from the vibrations of 13 atoms at and around the reacting bonds, with all the others held.", "warnings": "The optimiser's points go through the program's interface for dynamics, which can warn of a trajectory's energy whenever the search jumps to an unrelated structure. A real change of electronic state at a given structure shows against its single point, and is then listed as a doubt."}, "known_errors": ["This sort of step hasn't been checked against measurements. Where 17 saddles from the same search were set against experiments, mostly for small molecules on silicon and metals, r²SCAN+rVV10's energy from the gas was off by 0.38 eV on average (70% of their mean size), and too low in 16.", "In a random 44 steps with a whole barrier, a harder search from another seed moved that by a mean 0.04 eV (3%), and lowered no highest saddle by over 0.05 eV, but in two it found only a barrier 0.3 or 0.5 eV (5 or 48%) higher. Of eight with a partial or stray path, it lowered one by 1.05 eV (75% of those barriers' mean). Of 11 with no barrier, it gave a saddle in one. ", "Energies are electronic ones, extrapolated to no smearing, with no zero-point, thermal or entropy terms and no spin–orbit coupling. They hold for this slab and coverage, and the slab's size wasn't varied for this case.", "The usual search tries only some starts, at nearby pairs of sites, so for a dissociation it can miss a much easier route, such as an attack from another side or by a farther atom."], "doubts": ["Some of these results are doubtful; see the notes after them."], "reacting_bonds": {"mechanism_searched": "One P–F bond parts. The halves were drawn towards open atoms of the surface, but are free to end anywhere, or to part further.", "site_and_mechanism": "with F drawn to Ti and P to O", "bonds_to_break": ["F128–P127"], "pairs_that_the_search_drew_together": ["Ti97–F128", "O121–P127"]}, "outcome": "One saddle was found on the path.", "values": [{"quantity": "barrier", "definition": "The energy of the saddle less that of the adsorbed complex. The path itself starts 0.12 eV above the latter, and no barrier between those two was calculated.", "eV": {"r²SCAN+rVV10": 0.92, "HSE06-D3(BJ)": 0.94, "rev-vdW-DF2": 0.82, "RPBE": 0.9, "ωB97M-V": 1.03, "r²SCAN+rVV10 on a finer k-mesh": 0.92}, "agreement": "The slab's 4 methods with dispersion span 0.21 eV, or 23% of r²SCAN+rVV10's value.", "zero_point_term_to_add_eV": {"r²SCAN+rVV10": -0.03}}, {"quantity": "saddle's energy from the gas", "definition": "The energy of the saddle less that of the reactants apart. It's negative where the saddle lies below the gas's level.", "eV": {"r²SCAN+rVV10": 0.26, "HSE06-D3(BJ)": 0.34, "rev-vdW-DF2": 0.34, "RPBE": 1.18, "ωB97M-V": 0.35, "r²SCAN+rVV10 on a finer k-mesh": 0.26}, "agreement": "The slab's 4 methods with dispersion agree on the sign, and span 0.09 eV, or 35% of r²SCAN+rVV10's value. RPBE, without dispersion, has the same sign as r²SCAN+rVV10.", "zero_point_term_to_add_eV": {"r²SCAN+rVV10": -0.01}}, {"quantity": "reverse barrier", "definition": "The energy of the saddle less that of the path's end.", "eV": {"r²SCAN+rVV10": 1.98, "HSE06-D3(BJ)": 2.03, "rev-vdW-DF2": 1.8, "RPBE": 1.72, "ωB97M-V": 2.12, "r²SCAN+rVV10 on a finer k-mesh": 1.98}, "agreement": "The slab's 4 methods with dispersion span 0.32 eV, or 16% of r²SCAN+rVV10's value.", "zero_point_term_to_add_eV": {"r²SCAN+rVV10": -0.03}}, {"quantity": "largest rise", "definition": "Each method's own largest rise from one state to a later one, between the reactants and the products, among the states that it calculated. In r²SCAN+rVV10 it's from the adsorbed complex to the saddle.", "eV": {"r²SCAN+rVV10": 0.92, "HSE06-D3(BJ)": 0.94, "rev-vdW-DF2": 0.82, "RPBE": 1.18, "ωB97M-V": 1.03, "r²SCAN+rVV10 on a finer k-mesh": 0.92}, "agreement": "The slab's 4 methods with dispersion span 0.21 eV, or 23% of r²SCAN+rVV10's value.", "zero_point_term_to_add_eV": {"r²SCAN+rVV10": -0.03}}, {"quantity": "adsorption energy", "definition": "The energy of the adsorbed complex less that of the reactants apart. It's negative where the gas binds, before it reacts. Only places near the reacting sites were searched.", "eV": {"r²SCAN+rVV10": -0.66, "HSE06-D3(BJ)": -0.61, "rev-vdW-DF2": -0.48, "RPBE": 0.28, "ωB97M-V": -0.68, "r²SCAN+rVV10 on a finer k-mesh": -0.66}, "agreement": "The slab's 4 methods with dispersion agree on the sign, and span 0.20 eV, or 30% of r²SCAN+rVV10's value. RPBE, without dispersion, has the opposite sign to r²SCAN+rVV10.", "zero_point_term_to_add_eV": {"r²SCAN+rVV10": 0.02}}, {"quantity": "reaction energy", "definition": "The energy of the path's end less that of the reactants apart. It's negative where the step releases energy. The product is the minimum in which this path ends, and may not be the lowest.", "eV": {"r²SCAN+rVV10": -1.72, "HSE06-D3(BJ)": -1.7, "rev-vdW-DF2": -1.46, "RPBE": -0.54, "ωB97M-V": -1.77, "r²SCAN+rVV10 on a finer k-mesh": -1.72}, "agreement": "The slab's 4 methods with dispersion agree on the sign, and span 0.31 eV, or 18% of r²SCAN+rVV10's value. RPBE, without dispersion, has the same sign as r²SCAN+rVV10.", "zero_point_term_to_add_eV": {"r²SCAN+rVV10": 0.03}}], "rate_constants": {"about": "log₁₀ of rates in s⁻¹ over one saddle at one site, by harmonic transition-state theory. Each takes its method's energies, and r²SCAN+rVV10's quantum vibrations of the atoms that the zero-point terms cover, with those under 50 cm⁻¹ raised to that. The spread is that of the methods with dispersion. It isn't the whole error, since tunnelling, other paths, anharmonic motion and the other atoms' entropy are left out. None is given where a barrier is too low for the theory, or from a molecule that the method binds by under 3kT. They haven't been checked against measurements, and aren't rates of growth or etching.", "tables": [{"of": "From the gas over the saddle. It's for a free site and an ideal gas at 1 Torr, and holds while adsorbed molecules mostly desorb again. None is given where they would mostly fill the site.", "rates": [{"celsius": 25, "log10_per_second": {"r²SCAN+rVV10": -3.9, "HSE06-D3(BJ)": -5.2, "rev-vdW-DF2": -5.3, "RPBE": -19.5, "ωB97M-V": -5.4}, "spread_in_decades": 1.5}, {"celsius": 250, "log10_per_second": {"r²SCAN+rVV10": -1.7, "HSE06-D3(BJ)": -2.5, "rev-vdW-DF2": -2.5, "RPBE": -10.6, "ωB97M-V": -2.6}, "spread_in_decades": 0.9}, {"celsius": 600, "log10_per_second": {"r²SCAN+rVV10": -0.4, "HSE06-D3(BJ)": -0.8, "rev-vdW-DF2": -0.8, "RPBE": -5.7, "ωB97M-V": -0.9}, "spread_in_decades": 0.5}]}, {"of": "From the adsorbed complex over the saddle. The molecule can desorb instead, so this doesn't rank gases by how readily they react.", "rates": [{"celsius": 25, "log10_per_second": {"r²SCAN+rVV10": -3.0, "HSE06-D3(BJ)": -3.3, "rev-vdW-DF2": -1.3, "RPBE": null, "ωB97M-V": -4.8}, "spread_in_decades": 3.5}, {"celsius": 250, "log10_per_second": {"r²SCAN+rVV10": 3.6, "HSE06-D3(BJ)": 3.3, "rev-vdW-DF2": 4.5, "RPBE": null, "ωB97M-V": 2.5}, "spread_in_decades": 2.0}, {"celsius": 600, "log10_per_second": {"r²SCAN+rVV10": 7.1, "HSE06-D3(BJ)": 6.9, "rev-vdW-DF2": 7.6, "RPBE": null, "ωB97M-V": 6.4}, "spread_in_decades": 1.2}]}, {"of": "Backwards from the path's end over the saddle.", "rates": [{"celsius": 25, "log10_per_second": {"r²SCAN+rVV10": -20.2, "HSE06-D3(BJ)": -21.1, "rev-vdW-DF2": -17.1, "RPBE": -15.8, "ωB97M-V": -22.6}, "spread_in_decades": 5.5}, {"celsius": 250, "log10_per_second": {"r²SCAN+rVV10": -5.9, "HSE06-D3(BJ)": -6.4, "rev-vdW-DF2": -4.2, "RPBE": -3.4, "ωB97M-V": -7.3}, "spread_in_decades": 3.1}, {"celsius": 600, "log10_per_second": {"r²SCAN+rVV10": 1.7, "HSE06-D3(BJ)": 1.4, "rev-vdW-DF2": 2.7, "RPBE": 3.2, "ωB97M-V": 0.8}, "spread_in_decades": 1.9}]}]}, "notes": ["A separate search over sites and conformers found no product of this equation alone that lies more than 0.05 eV below this path's."], "states": {"about": "All of these are r²SCAN+rVV10's, unless a key names another method. An atom's number is its place in the cell, and a bonded neighbour is any atom within about 1.3 times the sum of the covalent radii, which at a saddle can be a mere contact. Energies count from the surface before the step, with any arriving gas far away. An imaginary wavenumber is from DFT's curvature along a direction that the optimiser's model gave, so its size is a lower limit. A slab's gap and edges are those of the whole thin slab at its k-points, surface states and underside included, so they aren't the material's own. Those points omit Γ, so they can overstate even the slab's gap, and serve only to compare states. Where a molecule has no bound empty level, its LUMO is a state of its box. The dipole is the whole cell's, and is positive where its positive end is on top.", "in_order": [{"state": "the surface before the step", "is": "a minimum", "bonded_neighbours_Å": {"Ti97": "O85 1.80, O109 1.94, O118 1.94, O114 1.94, O117 1.94", "O121": "Ti108 1.82, Ti103 1.82"}, "bader_charges_e": {"Ti97": 2.33, "O121": -1.04}, "gap_eV": {"r²SCAN+rVV10": 2.38, "HSE06-D3(BJ)": 3.51}, "band_edges_from_the_vacuum_eV": {"r²SCAN+rVV10": {"highest_filled": -7.6, "lowest_empty": -5.22}, "HSE06-D3(BJ)": {"highest_filled": -8.33, "lowest_empty": -4.82}}, "dipole_e_Å": -0.52}, {"state": "the arriving gas", "is": "a molecule of PF₃", "lengths_Å": {"F128–P127": 1.57}, "bonded_neighbours_Å": {"P127": "F128 1.57, F130 1.57, F129 1.57", "F128": "P127 1.57"}, "bader_charges_e": {"P127": 2.46, "F128": -0.82}, "homo_lumo_gap_eV": {"r²SCAN+rVV10": 7.1, "HSE06-D3(BJ)": 8.03}}, {"state": "the adsorbed complex", "is": "a minimum off the path, the lowest that was found with the gas whole, which may lie at another site", "energy_eV": -0.66, "lengths_Å": {"F128–P127": 1.61, "F129–Ti98": 2.47, "F128–Ti97": 2.47}, "bonded_neighbours_Å": {"Ti97": "O85 1.81, O118 1.94, O109 1.94, O117 1.94, O114 1.95, F128 2.47", "Ti98": "O86 1.81, O118 1.93, O119 1.94, O109 1.94, O110 1.95, F129 2.47", "P127": "F130 1.56, F128 1.61, F129 1.61", "F128": "P127 1.61, Ti97 2.47", "F129": "P127 1.61, Ti98 2.47"}, "bader_charges_e": {"Ti97": 2.34, "Ti98": 2.34, "P127": 2.46, "F128": -0.83, "F129": -0.83, "sum over the atoms from the gas": 0.0}, "gap_eV": {"r²SCAN+rVV10": 2.38, "HSE06-D3(BJ)": 3.52}, "dipole_e_Å": -0.27, "other_bonds_since_the_reactants": "Ti98–F129 formed"}, {"state": "the path's start", "is": "a minimum", "energy_eV": -0.54, "lengths_Å": {"F128–P127": 1.63, "Ti97–F128": 2.34, "O121–P127": 2.9}}, {"state": "the saddle", "is": "a saddle", "energy_eV": 0.26, "lengths_Å": {"F128–P127": 2.05, "Ti97–F128": 1.94, "O121–P127": 1.94}, "imaginary_wavenumber_per_cm": 207, "bonded_neighbours_Å": {"Ti97": "O109 1.93, O114 1.94, O118 1.97, O117 1.98, O85 1.98, F128 1.94", "O121": "P127 1.94, Ti103 1.95, Ti108 1.95", "P127": "F130 1.58, F129 1.60, F128 2.05, O121 1.94", "F128": "Ti97 1.94, P127 2.05"}, "bader_charges_e": {"Ti97": 2.4, "O121": -1.21, "P127": 2.29, "F128": -0.7, "sum over the atoms from the gas": -0.03}, "gap_eV": {"r²SCAN+rVV10": 2.33, "HSE06-D3(BJ)": 3.38}, "dipole_e_Å": -0.64}, {"state": "the path's end", "is": "a minimum", "energy_eV": -1.72, "lengths_Å": {"F128–P127": 4.31, "Ti97–F128": 1.76, "O121–P127": 1.58}, "bonded_neighbours_Å": {"Ti97": "F128 1.76, O117 1.95, O118 1.95, O114 1.97, O109 1.97, O85 2.27", "O121": "P127 1.58, Ti108 2.14, Ti103 2.15", "P127": "F129 1.57, F130 1.70, O121 1.58", "F128": "Ti97 1.76"}, "bader_charges_e": {"Ti97": 2.4, "O121": -1.49, "P127": 2.41, "F128": -0.6, "sum over the atoms from the gas": 0.17}, "gap_eV": {"r²SCAN+rVV10": 2.4, "HSE06-D3(BJ)": 3.56}, "dipole_e_Å": -0.65, "other_bonds_since_the_reactants": "Ti100–F130 formed, and O85–Ti97 parted"}]}, "structures": {"about": "Positions in Å of the reacting groups and the atoms that hold them, with the vacuum along +z. The minima and saddles are r²SCAN+rVV10's. The slab is periodic in its plane, so two bonded atoms may be printed a cell apart.", "the path's start": "O85 3.33 10.45 12.87; Ti97 3.32 10.46 14.69; Ti100 -0.51 15.69 14.64; Ti103 2.60 13.95 15.00; Ti108 0.21 12.19 15.00; O109 3.81 12.33 14.93; O114 1.39 10.56 14.92; O117 2.85 8.59 14.94; O118 5.25 10.35 14.94; O121 1.44 13.02 16.08; P127 2.73 11.55 18.21; F128 3.26 10.55 17.03; F129 3.29 10.66 19.38; F130 1.26 11.00 18.24", "the saddle": "O85 3.32 10.47 12.87; Ti97 3.26 10.55 14.85; Ti100 -0.52 15.71 14.64; Ti103 2.64 14.01 14.90; Ti108 0.14 12.18 14.93; O109 3.83 12.40 14.77; O114 1.32 10.56 14.77; O117 2.84 8.63 14.97; O118 5.21 10.37 14.98; O121 1.55 12.91 16.08; P127 2.18 12.45 17.85; F128 2.96 10.92 16.74; F129 2.46 11.32 18.95; F130 0.64 12.39 18.20", "the path's end": "O85 3.33 10.45 12.85; Ti97 3.35 10.42 15.12; Ti100 -0.45 15.61 14.70; Ti103 2.76 13.99 14.79; Ti108 0.11 12.07 14.83; O109 3.80 12.32 14.93; O114 1.40 10.57 14.94; O117 2.85 8.55 14.91; O118 5.29 10.33 14.91; O121 1.32 13.21 16.19; P127 0.99 13.99 17.51; F128 3.35 10.43 16.88; F129 -0.17 13.11 18.11; F130 -0.08 15.16 16.90"}, "notes_on_the_results": {"doubts": ["Binding on this face swings with the number of layers. On the bare slab, split water is bound about 0.1 eV (8%) more strongly than the mean for six and seven layers, and NH₃ within 2% of it. The slab's highest filled level lies in its lower half, about 0.3 eV inside the upper half's gap."]}, "run_times": ["search for the step's paths with the learned potential PET-MAD and D3(BJ) (130 atoms): 1,518 s on 16 vCPUs (AMD EPYC).", "starts for a second search with the learned potential PET-MAD and D3(BJ) (130 atoms): 455 s on 8 vCPUs (AMD EPYC).", "searches for saddles and their ends with a learned potential, and not DFT (130 atoms): 25 s on one shared H100.", "single points on a second search's paths with the learned potential PET-MAD and D3(BJ) (130 atoms): 203 s on 4 vCPUs (AMD EPYC).", "r²SCAN+rVV10 relaxation, with the learned potential PET-MAD choosing the steps, 8 runs (126 to 130 atoms): 99 to 426 s each on 16 vCPUs (AMD EPYC, AMD EPYC 9755, Intel Xeon, Intel Xeon Platinum 8488C).", "r²SCAN+rVV10 single point, with a search for lower electronic states, 11 runs (126 to 130 atoms): 226 to 876 s each on 16 vCPUs (AMD EPYC, AMD EPYC 9755, Intel Xeon, Intel Xeon Platinum 8259CL).", "r²SCAN+rVV10 relaxation of a molecule in the DFT code, with the learned potential PET-MAD choosing the steps (4 atoms): 31 s on 8 vCPUs (AMD EPYC).", "r²SCAN+rVV10 single point of a molecule in the DFT code, with a search for lower electronic states, 2 runs (4 atoms): 17 to 29 s each on 8 vCPUs (AMD EPYC).", "r²SCAN+rVV10 search for saddles and their ends in the DFT code, with the learned potential PET-MAD choosing the steps (130 atoms): 2,681 s on 16 vCPUs (Intel Xeon).", "rev-vdW-DF2 single point of a molecule in the DFT code, with a search for lower electronic states (4 atoms): 20 s on 8 vCPUs (AMD EPYC).", "RPBE single point of a molecule in the DFT code, with a search for lower electronic states (4 atoms): 9 s on 8 vCPUs (AMD EPYC).", "HSE06-D3(BJ) single point of a molecule in the DFT code, with a search for lower electronic states (4 atoms): 22 s on 8 vCPUs (AMD EPYC).", "ωB97M-V single point of a molecule in the DFT code, with a search for lower electronic states (4 atoms): 47 s on 8 vCPUs (AMD EPYC).", "rev-vdW-DF2 single point, with a search for lower electronic states (126 atoms): 541 s on 16 vCPUs (Intel Xeon).", "RPBE single point, with a search for lower electronic states (126 atoms): 94 s on 16 vCPUs (AMD EPYC).", "HSE06-D3(BJ) single point, with a search for lower electronic states (126 atoms): 2,989 s on 16 vCPUs (Intel Xeon).", "ωB97M-V single point, with a search for lower electronic states (126 atoms): 7,978 s on 16 vCPUs (Intel Xeon).", "r²SCAN+rVV10 single point, with a search for lower electronic states (126 atoms): 583 s on 32 vCPUs (AMD EPYC 9755).", "rev-vdW-DF2 single points on 3 structures in the DFT code, with a search for lower electronic states (130 atoms): 841 s on 16 vCPUs (Intel Xeon).", "RPBE single points on 3 structures in the DFT code, with a search for lower electronic states (130 atoms): 756 s on 16 vCPUs (Intel Xeon).", "HSE06-D3(BJ) single points on 3 structures in the DFT code, with a search for lower electronic states (130 atoms): 4,760 s on 16 vCPUs (AMD EPYC).", "a run of the DFT code that needed more memory (130 atoms): 2,948 s on 16 vCPUs (Intel Xeon).", "ωB97M-V single points on 3 structures in the DFT code, with a search for lower electronic states (130 atoms): 261 s on one H100.", "r²SCAN+rVV10 single points on 3 structures in the DFT code, with a search for lower electronic states (130 atoms): 3,200 s on 32 vCPUs (Intel Xeon).", "r²SCAN+rVV10 force constants by finite differences in the DFT code, 4 runs (126 to 130 atoms): 1,095 to 2,895 s each on 16 vCPUs (AMD EPYC, Intel Xeon).", "r²SCAN+rVV10 force constants by finite differences in the DFT code (4 atoms): 97 s on 8 vCPUs (AMD EPYC)."]}